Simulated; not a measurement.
{"formula": "VPO4", "space_group": "Cc", "property": "relaxed structure and formation energy", "method": {"name": "r²SCAN+U (U = 1 eV on V)", "program": "dft", "known_error": "On oxides and halides with a U in our tests, it missed measured formation enthalpies by 0.03 eV per atom and volumes by 1% on average. Its competing phases and elements may have used any of our builds. Put on one zero, their energies agreed within 0.13 meV per atom in nine of ten, but about one magnetic run in fifty ended in another state."}, "notes": ["A learned potential took the relaxation's first steps, and DFT finished it. No distortion of lower symmetry was looked for, except any that an order of spins or orbitals brings, so the crystal may be unstable against one.", "The hull is built from a list of measured and predicted phases of these elements, in the same method. Most of those were relaxed by a learned potential and then loosely by DFT, which in a few left the potential's cell as it was.", "The energies of the metals with a U, and of O₂, F₂ and Cl₂, each have a shift that is fitted to measured formation enthalpies.", "A label such as O1 counts that element's sites, in the structure's order.", "The formation energy is relative to V's fitted energy, black P (measured enthalpies usually start from red P or else from white P, which lies higher) and O₂'s fitted energy.", "In our tests on oxides, the gap in r²SCAN with a U missed measured ones by 0.5 eV on average, and was about as often too wide as too narrow.", "r²SCAN+U can choose the wrong magnetic order, or give one to a crystal that really has none."], "caution": "Some of these results are doubtful; see the notes after them.", "structure": {"cell": {"a": 5.738, "b": 9.112, "c": 5.296, "beta": 120.46}, "sites": [["V", "4a", 0, 0.1176, 0], ["P", "4a", 0.0298, 0.3713, 0.5277], ["O", "4a", 0.1077, 0.2836, 0.3316], ["O", "4a", 0.2672, 0.0371, 0.8672], ["O", "4a", 0.2875, 0.4702, 0.6767], ["O", "4a", 0.502, 0.2178, 0.2503]], "relaxed_in": "r²SCAN+U (U = 1 eV on V)", "before_relaxation": {"source": "a calculated one from the Alexandria database", "space_group": "Cc", "cell": {"a": 5.796, "b": 9.284, "c": 5.381, "beta": 120.46}, "sites": [["V", "4a", 0, 0.1183, 0], ["P", "4a", 0.0294, 0.3713, 0.529], ["O", "4a", 0.1071, 0.285, 0.3335], ["O", "4a", 0.2671, 0.038, 0.8682], ["O", "4a", 0.2872, 0.4687, 0.6796], ["O", "4a", 0.4969, 0.2173, 0.2462]]}}, "values": {"formation_energy_eV_per_atom": -2.48, "energy_above_hull_meV_per_atom": 94, "band_gap_eV": 1.92, "gap_is_direct": false, "least_direct_gap_eV": 1.98, "density_g_per_cm3": 4.06, "volume_Å3_per_atom": 9.94, "magnetic_order": "ferromagnetic", "kind_of_order_is_decided_in_this_method": false, "net_moment_μB_per_formula_unit": 2.0, "dimensions_of_bonding": 3, "is_polar": true, "nearest_neighbours_Å": {"P–O": 1.5, "V–O": 2.0}, "neighbours": {"V": "8 O (7 at 2.00 to 2.26 and 1 at 2.65 Å)", "P": "4 O (1 at 1.50, 2 at 1.55 and 1 at 1.56 Å)", "O1": "1 P at 1.55 Å and 2 V at 2.15 and 2.16 Å", "O2": "1 P at 1.55 Å and 2 V at 2.12 and 2.26 Å", "O3": "1 P at 1.56 Å and 2 V at 2.03 and 2.04 Å", "O4": "1 P at 1.50 Å and 2 V at 2.00 and 2.65 Å"}, "shortest_distances_of_other_pairs_Å": {"V–P": 2.78, "V–V": 3.41}, "lowest_mixture_of_other_formulas": [{"formula": "V4(P2O7)3", "space_group": "Pnma", "share_of_atoms": 0.646, "formation_energy_eV_per_atom": -2.512, "structure_is_from": "the Materials Project"}, {"formula": "V4O3(PO4)2", "space_group": "P-1", "share_of_atoms": 0.354, "formation_energy_eV_per_atom": -2.559, "structure_is_from": "our own calculations"}], "energy_above_that_mixture_meV_per_atom": 49}, "measured": ["Measured on VPO4 (Cmcm): volume 10.65 Å³/atom (diffraction)."], "notes_on_the_results": {"notes": ["Another state ties with parallel spins, which are shown by convention.", "Through its 8 O, V shares edges with 4 V and 2 P, and corners with 4 P. Through its 4 O, P shares edges with 2 V, and corners with 4 V.", "The crystal lies 94 meV per atom above another structure of this formula, a measured one (COD 8103857) in space group Cmcm. That structure has a formation energy of −2.574 eV per atom and 10.8 Å³ per atom, and is listed with 12 atoms in its primitive cell. On its own mesh of k-points, that structure's gap is 1.7 eV in r²SCAN+U (a full calculation may find another magnetic order, and a gap that differs by about 1 eV).", "The magnetic order is undecided, since the lowest states are too close to rank with confidence.", "The gap depends on the order: in r²SCAN+U and on the same k-points, another state, with opposed spins and no net moment, has a gap that is 0.37 eV wider.", "Occupations of the d shells' natural orbitals, out of 1 for each spin, with U = 1 eV on V: V, majority 0.99 × 2, 0.22, 0.19, 0.17 and minority 0.17, 0.15, 0.13, 0.07, 0.06.", "The electrons with a U may settle in several states, and this is the lowest that a search found in this cell.", "The band gap is indirect, from a point near k = (0.66, 0.01, −0.28) to a point near k = (0.04, 0, −0.31). Both edges of the gap belong to the majority spin. The least direct gap within one spin lies at a point near k = (0.7, 0, −0.3). Here k is in the reciprocal axes of the conventional cell."]}, "run_times": {"relaxation_and_ground_state": ["The learned potential PET-OMat, first guess at the structure, which DFT may not use (12 atoms): 10 s on 4 vCPUs (AMD EPYC).", "r²SCAN+U single point, 11 runs (12 atoms): from 4 s (72 k-points, light settings) to 13 s (72 k-points, spin-polarised, light settings) on 4 vCPUs (AMD EPYC), summing to 97 s.", "r²SCAN+U single point, 12 runs (spin-polarised): from 5 s (24 atoms, 48 k-points, light settings) to 28 s (24 atoms, 168 k-points) on 16 vCPUs, summing to 2.3 min.", "r²SCAN+U search for the lowest filling of the orbitals, 2 runs (12 atoms, 3×3×3 k-mesh, spin-polarised, light settings): 5 to 6 s each on 4 vCPUs (AMD EPYC).", "r²SCAN+U relaxation (12 atoms, 72 k-points, spin-polarised, 8 steps): 8 s on 16 vCPUs (AMD EPYC).", "r²SCAN+U single point with band energies, 3 runs (12 atoms, 336 k-points, spin-polarised): from 10 s (bands at 27 k-points) to 29 s (bands at 153 k-points) on 16 vCPUs, summing to 50 s.", "Together these used 60 vCPU-minutes."]}}